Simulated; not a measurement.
{"material": "amorphous C₅₆H₃₃B₁₁ at 2.242 g/cm³", "nominal_atomic_percent": {"B": 11.0, "C": 56.0, "H": 33.0}, "how_its_cells_were_made": "Learned potentials (NEPs) cooled 6 melts of about 127 atoms (starting temperature 4000 K) at 8.8 to 35 K/ps, at the stated density. Of several coolings of each, the amorphous one of lowest energy was annealed by the learned potential PET-MAD. The amorphous ones were 6 from NEP89. VASP, in r²SCAN+rVV10 without spin, then relaxed each glass's atoms at 0 K. Springs hindered gas molecules from forming while it was hot. The density is an input. So fast a quench leaves far more dangling bonds than a real film has, and the composition may really crystallise or unmix.", "cell": "Number 6 of 6. One cell's values scatter about the glass's.", "atoms_in_the_cell": {"B": 14, "C": 71, "H": 42}, "structure": {"method": "A learned potential's quench, last relaxed in r²SCAN+rVV10 by our DFT code.", "cubic_cell_side_angstrom": 9.186, "positions_angstrom": {"B": [[1.15, 2.39, 8.84], [8.13, 3.73, 1.81], [3.91, 8.89, 4.51], [1.31, 5.85, 4.05], [3.53, 5.4, 3.45], [0.72, 2.33, 5.21], [0.32, 6.77, 0.01], [7.61, 6.77, 7.83], [4.77, 7.58, 1.16], [6.21, 3.39, 8.49], [3.28, 2.09, 3.9], [2.28, 1.15, 7.64], [2.56, 3.49, 4.59], [1.95, 7.73, 1.39]], "C": [[6.85, 5.37, 5.13], [2.24, 2.13, 5.24], [1.77, 8.01, 2.87], [3.02, 1.44, 6.32], [6.69, 0.12, 8.61], [8.31, 6.1, 0.93], [0.81, 6.87, 6.93], [1.89, 6.01, 6.53], [0.25, 5.3, 3.06], [5.36, 4.97, 1.22], [1.12, 2.12, 1.24], [4.34, 4.03, 1.4], [4.81, 7.72, 3.92], [5.37, 6.17, 2.03], [7.8, 2.05, 6.77], [3.32, 4.79, 5.04], [6.43, 6.05, 8.52], [1.84, 6.51, 0.48], [2.54, 3.28, 3.04], [8.74, 6.22, 2.31], [2.95, 6.05, 7.44], [6.97, 9.12, 4.46], [4.8, 2.81, 8.42], [3.17, 0.62, 3.47], [3.51, 4.22, 2.47], [4.29, 2.75, 0.65], [8.28, 8.74, 5.01], [8.91, 2.94, 4.05], [8.4, 7.55, 2.89], [4.44, 4.96, 5.94], [0.03, 1.96, 6.55], [0.72, 1.38, 7.75], [1.78, 0.32, 2.98], [6.95, 7.73, 2.78], [2.93, 6.59, 8.71], [5.37, 7.61, 6.75], [1.7, 0.83, 1.6], [7.86, 4.69, 0.65], [0.97, 8.26, 6.92], [0.48, 9.08, 7.91], [0.17, 3.84, 2.74], [4.32, 8.62, 6.93], [4.56, 6.52, 3.17], [2.84, 0.22, 8.7], [2.04, 5.4, 5.35], [1.22, 7.41, 4.09], [5.1, 1.67, 1.4], [1.71, 3.73, 8.35], [5.78, 4.43, 5.61], [7.45, 2.5, 8.16], [7.26, 1.34, 0.1], [6.15, 8.13, 3.85], [6.52, 1.85, 1.27], [6.42, 4.73, 0.11], [8.9, 7.6, 4.29], [5.16, 6.57, 7.89], [6.8, 1.83, 5.88], [6.25, 7.33, 1.57], [9.03, 8.34, 9.02], [2.25, 9.11, 0.77], [7.59, 8.1, 8.68], [4.24, 7.25, 8.92], [8.94, 6.17, 7.53], [3.86, 0.23, 5.92], [7.12, 6.96, 0.44], [1.35, 3.13, 2.26], [7.14, 2.66, 2.31], [4.25, 5.68, 7.08], [3.81, 8.54, 8.24], [7.89, 1.94, 3.48], [6.8, 1.39, 4.45]], "H": [[2.83, 7.71, 2.94], [5.79, 1.91, 6.25], [1.03, 0.7, 3.67], [8.1, 8.47, 6.05], [1.01, 4.53, 8.58], [5.67, 3.62, 4.89], [8.36, 2.97, 8.49], [6.49, 0.38, 7.58], [4.14, 3.45, 7.84], [4.37, 2.49, 4.22], [9.1, 8.9, 0.76], [8.93, 0.43, 5.06], [3.77, 0.47, 2.58], [3.27, 2.38, 0.68], [7.83, 4.98, 5.41], [6.79, 6.34, 5.6], [0.03, 1.94, 1.34], [1.6, 8.7, 6.17], [4.78, 1.8, 8.02], [8.27, 1.14, 0.4], [6.36, 3.27, 2.8], [6.83, 5.5, 4.06], [4.13, 8.34, 1.76], [1.82, 7.81, 4.89], [8.89, 8.34, 2.31], [2.59, 4.03, 8.9], [1.9, 3.75, 7.29], [8.47, 4.35, 9.01], [6.16, 3.97, 6.53], [1.92, 5.55, 1.02], [4.85, 1.76, 2.44], [8.54, 6.7, 4.78], [8.31, 3.66, 4.6], [5.73, 9.06, 9.04], [3.79, 2.17, 6.59], [6.35, 8.07, 6.74], [2.35, 5.8, 3.14], [4.76, 0.72, 1.01], [9.0, 5.1, 7.36], [8.41, 1.09, 3.04], [5.82, 1.64, 4.06], [5.25, 7.16, 5.78]]}}, "density": {"method": "It's an input.", "g_per_cm3": 2.24}, "pressure": {"method": "The static pressure at that density, in r²SCAN+rVV10 by our DFT code.", "known_error": "It was within 1.5 GPa of VASP's in 19 films. It depends on the quench, and isn't a prediction of a deposited film's stress.", "caution": "Some of these results are doubtful; see the notes after them.", "gpa": 16.4, "notes_on_the_results": {"caution": ["At this density the quenched network is strongly compressed, so the values below aren't those of a film that is free of stress."]}}, "thermal_conductivity": {"method": "Calculated by the harmonic theory of Allen and Feldman, in r²SCAN+rVV10 without spin, by our plane-wave PAW DFT code. That relaxed the cell's atoms again at its volume, to 0.003 eV/Å, and found its force constants by perturbation theory, at 500 eV and the k-point (¼, ¼, ¼). They were interpolated to 4×4×4 wavevectors. The long-ranged forces of the Born charges are left out in this cell, where the filled and empty levels at that k-point, which may be a defect's, lie within 0.5 eV, and the levels there are smeared by 0.05 eV. A mode's diffusivity sums its couplings to the others by the heat flux, and we gave that sum's delta function a Gaussian's standard deviation of 2.7 meV, which is four spacings of the lower half of the modes. The modes have Bose–Einstein statistics, and the structure is frozen at every temperature. Anharmonicity, the long free paths of sound waves, any electrons' heat and a film's interfaces are left out.", "known_error": "It failed its check, and can read far too low. For 17 films of silicon nitride, silicon and carbon at room temperature, it gave a median 0.7 of the measured value, and 0.4 to 1.0 for eight in ten. It told them apart no better than one constant does. Hydrogenated silicon came out at a third of the measured value, and a bulk diamond-like carbon at under a tenth. Three carbon films read 0.8 to 1.5 at room temperature, and 0.4 to 0.9 at 100 K.", "cautions": ["Some of these results are doubtful; see the notes after them."], "at_300_k_w_per_m_k": 1.36, "along_x_y_and_z_at_300_k_w_per_m_k": [1.29, 1.36, 1.42], "by_temperature_w_per_m_k": {"100 K": 0.389, "150 K": 0.676, "200 K": 0.94, "250 K": 1.17, "300 K": 1.36, "400 K": 1.64, "500 K": 1.84, "600 K": 1.97}, "notes_on_the_results": {"cautions": ["In this cell, halving or doubling the Gaussian changes the value at 100 K by 21%."]}}, "run_times": ["r²SCAN+rVV10 relaxation, perturbation theory and Allen–Feldman sums in our DFT code (127 atoms): 399 s on 16 vCPUs (AMD EPYC)."]}